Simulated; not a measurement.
{"formula": "Sc4AsSe4", "space_group": "I4/m", "property": "optical response and colour of a metal", "method": {"name": "r²SCAN", "program": "dft", "known_error": "In our tests on 21 metals, its reflectance near 633 nm missed the measured one by 4 percentage points in the median, but by 19 to 28 in copper, TiN and AuAl₂, and in an earlier test by 38 in VN."}, "notes": ["The spectrum is that of independent particles, without local fields or spin–orbit coupling. The free electrons' damping isn't calculated, but taken as 0.1 eV. The transitions between bands are smeared by 0.1 eV, and their lifetimes, which would smooth peaks and dips, are left out.", "A reflectance is a flat surface's at normal incidence, and the colour is that of its mirror reflection in daylight. They and ε are means over polarisations. The film is free-standing and has that mean ε, and the sunlight is AM1.5G. The sphere is far smaller than the wavelength, and a value for a range is a mean over photon energy. The dip is the lowest clear local minimum from 390 to 750 nm, and its place is only rough.", "The lowest plasmon is taken as the first energy at which ε₁ rises through zero with an ε₂ under 2, or under 5 if that zero is sharp. The strongest peak of energy loss can lie far higher."], "structure": {"cell": {"a": 8.592, "c": 5.477}, "sites": [["Sc", "8h", 0.0975, 0.2881, 0], ["As", "2a", 0, 0, 0], ["Se", "8h", 0.1968, 0.5989, 0]], "relaxed_in": "r²SCAN", "starting_structure": "a calculated one from the Alexandria database"}, "values": {"unscreened_plasma_energy_of_free_electrons_eV": 2.86, "polarisation_of_plasmon_and_onset": "none, as they are those of the mean ε", "lowest_plasmon_eV": 0.93, "interband_onset_eV": null, "width_of_clear_window_above_plasmon_eV": 0.0, "reflectance_percent": {"450 nm": 31, "550 nm": 35, "633 nm": 30, "650 nm": 31}, "permittivity_at_633_nm": {"ε1": 7.7, "ε2": 6.4}, "dip_in_reflectance": {"wavelength_nm": 420, "reflectance_percent": 27}, "interband_ε2": {"0.5 eV": 3.4, "0.75 eV": 1.7, "1 eV": 1.4, "1.25 eV": 2.0, "1.5 eV": 4.5, "2 eV": 5.9, "3 eV": 6.0, "5 eV": 8.2}, "colour_CIELAB": {"L*": 65, "a*": -7, "b*": 4, "C*": 8}, "sunlight_absorbed_by_an_opaque_piece_percent": 67, "daylight_through_a_10_nm_film_percent": 43, "width_of_hyperbolic_range_eV": 0.0, "absorption_of_a_small_sphere_in_water_um2_per_um3": {"400 to 700 nm": 13, "700 to 1350 nm": 4.8}, "mean_interband_ε2_from_800_to_2500_nm": 2.3}, "ground_state": {"method": "r²SCAN", "program": "dft", "energy_above_hull_meV_per_atom": 78, "magnetic_order": "none"}, "notes_on_the_results": {"notes": ["The free electrons' plasma energy is 2.86 eV (2.8 across c and 2.9 along c). With the transitions between bands, the lowest plasmon lies at 0.93 eV, where the mean ε₁ rises through zero and ε₂, with the free electrons' part, is 2.3. With such a loss a zero counts only if its width is under a fifth of its energy, and this one's width is 0.16 eV, which depends on the assumed damping.", "Up to 8 eV, the mean ε₂ of the transitions between bands has local peaks of 10 at 2.4 eV and 8.9 at 4.0 eV. It is already over 1 at 0.3 eV, the lowest energy that is looked at, so no onset is given. It is over 1 at the plasmon, so no clear window, in which it would stay under 1, opens there.", "At 633 nm, depending on the polarisation, it reflects 31% across c and 27% along c, a contrast of 5 points by the unrounded values.", "Between 0.5 and 5 eV, a small sphere of it in water absorbs with its most prominent peak at 0.83 eV, where its cross-section for each volume is 33 μm² per μm³ and ε is −3.0 + 1.9i for the polarisation that absorbs most. By 5 eV that cross-section has risen further, to 43. The sphere's plasmon needs ε₁ near −3.5 and a small ε₂.", "From 7.08 eV to 7.48 eV, ε₁ is negative for one polarisation and positive for another. But to count as hyperbolic it has to be larger in size than ε₂ in both, and no such range is 0.05 eV wide. Within that stretch it comes nearest at 7.45 eV, where ε is −0.33 + 5.2i across c and 0.47 + 6.9i along c."]}, "run_times": {"this_property": ["r²SCAN single point with independent-particle optics (9 atoms, 320 k-points, 78 empty bands): 86 min on 4 vCPUs (AMD EPYC)."]}}